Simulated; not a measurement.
{"formula": "MgZnAl2", "space_group": "Pnma", "property": "electric field gradients and quadrupole couplings", "method": {"name": "r²SCAN", "program": "dft", "known_error": "In our tests on 74 crystals, 83 quadrupole couplings of various elements lay typically 10% from the measured ones, and within 25% four times in five, though small ones can be far off."}, "notes": ["The gradients are for atoms at rest. Vzz is the tensor's principal value of largest size. A coupling is the size of eQVzz/h, for the isotope's tabulated quadrupole moment Q (Stone, IAEA, INDC(NDS)-0833, 2021). A site's number counts its element's sites in the structure's order."], "caution": "Some of these results are doubtful; see the notes after them.", "structure": {"cell": {"a": 14.757, "b": 7.538, "c": 5.041}, "sites": [["Mg", "4c", 0.1119, 0.25, 0.2397], ["Mg", "4c", 0.3564, 0.25, 0.9574], ["Zn", "4c", 0.1777, 0.25, 0.7327], ["Zn", "4c", 0.4317, 0.25, 0.4583], ["Al", "8d", 0.0327, 0.0525, 0.7415], ["Al", "8d", 0.2148, 0.5523, 0.9494]], "relaxed_in": "r²SCAN", "starting_structure": "a calculated one from the Alexandria database"}, "values": {"sites": {"Mg1": {"Vzz_1e21_V_per_m2": -0.92, "asymmetry": 0.79, "isotope": "25Mg", "quadrupole_coupling_size_MHz": 4.43, "highest_NQR_line_MHz": 1.21}, "Mg2": {"Vzz_1e21_V_per_m2": -0.98, "asymmetry": 0.95, "isotope": "25Mg", "quadrupole_coupling_size_MHz": 4.69, "highest_NQR_line_MHz": 1.25}, "Zn1": {"Vzz_1e21_V_per_m2": -0.9, "asymmetry": 0.4, "isotope": "67Zn", "quadrupole_coupling_size_MHz": 2.64, "highest_NQR_line_MHz": 0.77}, "Zn2": {"Vzz_1e21_V_per_m2": 0.66, "asymmetry": 0.29, "isotope": "67Zn", "quadrupole_coupling_size_MHz": 1.96, "highest_NQR_line_MHz": 0.578}, "Al1": {"Vzz_1e21_V_per_m2": 0.58, "asymmetry": 0.15, "Vzz_axis": "at 67° to its shortest bond (to Zn)", "isotope": "27Al", "quadrupole_coupling_size_MHz": 2.07, "highest_NQR_line_MHz": 0.619}, "Al2": {"Vzz_1e21_V_per_m2": -0.36, "asymmetry": 0.76, "Vzz_axis": "at 16° to its shortest bond (to Zn)", "isotope": "27Al", "quadrupole_coupling_size_MHz": 1.27, "highest_NQR_line_MHz": 0.35}}}, "ground_state": {"method": "r²SCAN", "program": "dft", "energy_above_hull_meV_per_atom": 67, "magnetic_order": "none"}, "notes_on_the_results": {"notes": ["At Al1, a coarser mesh of k-points changes the gradient by 9%.", "At Al2, a coarser mesh of k-points changes the gradient by 22%.", "By Löwdin's projections, Al1's p orbital along the axis of Vzz holds 0.90 electrons, and the two across it 0.93 each on average; Al2's p orbital along the axis of Vzz holds 0.95 electrons, and the two across it 0.94 each on average. These counts move charge from anions to cations, so they compare only between sites with like neighbours, and to about 0.03 electron. In our tests an imbalance of under 0.2 electron followed the gradient poorly.", "At Mg1, Mg2, Zn1 and Zn2, a coarser mesh of k-points may change the gradient by up to a quarter, or by 0.04 × 10²¹ V/m² where it is small.", "Where the asymmetry is near 1, Vzz's sign and axis say little."]}, "run_times": {"this_property": ["r²SCAN single point with electric field gradients, 2 runs (32 atoms): 15 s (180 k-points) and 21 s (96 k-points) on 16 vCPUs.", "r²SCAN single point (32 atoms, 180 k-points): 45 s on 16 vCPUs (Intel Xeon).", "Together these used 22 vCPU-minutes."]}}